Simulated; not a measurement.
{"material": "amorphous La₀.₉B₀.₁O₁.₅ on 4H-SiC", "family": "amorphous insulators on GaN and silicon carbide", "design": {"channel": "4H-SiC", "host": "La", "guest": "B", "share": 0.1, "nitrogen": 0}, "what": "one periodic stack of amorphous La₀.₉B₀.₁O₁.₅ and 4H-SiC(0001), with two interfaces", "formula": "La31B3C120H24O63Si120", "method": "Quenched from the melt with the learned potential PET-MAD, and partly relaxed in r²SCAN with the channel's inner planes held. The barriers use this stack's line-up, HSE06 edges for the channel, and dielectric-dependent PBE0 edges for the vibrating glass. The channel is two mirrored halves, whose backs are capped with hydrogen and face each other across a gap.", "check_against_measurements": {"summary": "Barriers for holes were compared with 18 photoemission values from three groups, mostly of simple oxides on GaN. A change of insulator within one group's values was 0.63 eV off, against 1.03 eV for predicting no change, but among the metal oxides alone it was hardly better than predicting no change. Barriers for electrons failed the same check (1.6 eV off, no better than no change), and oxynitrides, the interface's own dipole and the other properties are unchecked.", "properties": {"barrier for holes": {"bar": "missed, with an error in a change of 0.63 eV, where 0.5 was allowed and predicting no change gives 1.03", "least_change_taken_as_resolved": "0.65 eV"}}, "failed": {"barrier for electrons": "an error in a change of 1.63 eV, against a bar of 0.50 and 1.60 for predicting no change"}}, "known_limit": "Against 12 measured cases on GaN and SiC, ten of this method's conduction edges were within about 0.8 eV, as often high as low. MgO's was about 3 eV too low, and that of an oxide of Al and Ti 1.5 eV too high. So a change in the barrier for electrons between insulators was no better than predicting none.", "caveats": ["By our own rule, a cell is partly crystallised if its cations' strongest Bragg peak is over half a perfect crystal's. Glassy ones have 0.15 to 0.4 of it, and some lie between.", "The hybrid's gaps of these glasses can miss those of real films by about 2 eV either way. Silica's is 9.9 eV against a measured 8.9 (Afanas'ev and Stesmans, 2000), and MgO's barriers on GaN are 2.3 eV for holes and 0.1 for electrons, against a measured 1.2 and 2.8 (Supardan and colleagues, 2019)."], "quench_ps": 13.8, "partly_crystallised": false, "strongest_bragg_peak_of_the_cations": 0.39, "barriers_ev": {"electrons": 0.01, "holes": 1.994}, "r2scan_gap_at_one_k_point_ev": 1.497, "largest_force_left_ev_angstrom": 0.515, "structure_from_learned_potential": {"lattice_angstrom": [[9.228, 5.328, 0.0], [-9.228, 5.328, 0.0], [0.0, 0.0, 46.227]], "sites_fractional": [["Si", 0.0053, 0.4965, 0.5932], ["Si", 0.1634, 0.8292, 0.5944], ["Si", 0.0016, 0.0015, 0.5952], ["Si", 0.1718, 0.3355, 0.5929], ["Si", 0.3329, 0.6662, 0.5887], ["Si", 0.3336, 0.1667, 0.5938], ["Si", 0.4994, 0.5032, 0.5932], ["Si", 0.6628, 0.8326, 0.593], ["Si", 0.4942, 0.9946, 0.5934], ["Si", 0.6658, 0.3339, 0.5959], ["Si", 0.8316, 0.6692, 0.5932], ["Si", 0.833, 0.1666, 0.5936], ["C", 0.1653, 0.6661, 0.5788], ["C", 0.3299, 0.9977, 0.5799], ["C", 0.1671, 0.1661, 0.5798], ["C", 0.3342, 0.5001, 0.5779], ["C", 0.4999, 0.8341, 0.5781], ["C", 0.5012, 0.3348, 0.5804], ["C", 0.6657, 0.6679, 0.579], ["C", 0.8332, 0.9992, 0.5804], ["C", 0.6639, 0.166, 0.5808], ["C", 0.8348, 0.4996, 0.5811], ["C", 1.0, 0.8345, 0.58], ["C", 0.0013, 0.3306, 0.5791], ["Si", 0.1663, 0.6667, 0.5381], ["Si", 0.3324, 0.9996, 0.5389], ["Si", 0.1664, 0.1661, 0.5389], ["Si", 0.3335, 0.4999, 0.5377], ["Si", 0.5, 0.8335, 0.5377], ["Si", 0.5005, 0.3335, 0.5391], ["Si", 0.6666, 0.6669, 0.5385], ["Si", 0.8337, 0.9999, 0.539], ["Si", 0.666, 0.1669, 0.5392], ["Si", 0.8332, 0.4995, 0.5393], ["Si", 0.0002, 0.834, 0.539], ["Si", 0.0, 0.3326, 0.5385], ["C", 0.1667, 0.5, 0.5249], ["C", 0.3333, 0.8333, 0.5249], ["C", 0.1667, 1.0, 0.5249], ["C", 0.3333, 0.3333, 0.5249], ["C", 0.5, 0.6667, 0.5249], ["C", 0.5, 0.1667, 0.5249], ["C", 0.6667, 0.5, 0.5249], ["C", 0.8333, 0.8333, 0.5249], ["C", 0.6667, 1.0, 0.5249], ["C", 0.8333, 0.3333, 0.5249], ["C", 0.0, 0.6667, 0.5249], ["C", 0.0, 0.1667, 0.5249], ["Si", 0.1667, 0.5, 0.4839], ["Si", 0.3333, 0.8333, 0.4839], ["Si", 0.1667, 1.0, 0.4839], ["Si", 0.3333, 0.3333, 0.4839], ["Si", 0.5, 0.6667, 0.4839], ["Si", 0.5, 0.1667, 0.4839], ["Si", 0.6667, 0.5, 0.4839], ["Si", 0.8333, 0.8333, 0.4839], ["Si", 0.6667, 1.0, 0.4839], ["Si", 0.8333, 0.3333, 0.4839], ["Si", 0.0, 0.6667, 0.4839], ["Si", 0.0, 0.1667, 0.4839], ["C", 0.1667, 0.6667, 0.4702], ["C", 0.3333, 0.0, 0.4702], ["C", 0.1667, 0.1667, 0.4702], ["C", 0.3333, 0.5, 0.4702], ["C", 0.5, 0.8333, 0.4702], ["C", 0.5, 0.3333, 0.4702], ["C", 0.6667, 0.6667, 0.4702], ["C", 0.8333, 0.0, 0.4702], ["C", 0.6667, 0.1667, 0.4702], ["C", 0.8333, 0.5, 0.4702], ["C", 0.0, 0.8333, 0.4702], ["C", 0.0, 0.3333, 0.4702], ["Si", 0.1667, 0.6667, 0.4294], ["Si", 0.3333, 0.0, 0.4294], ["Si", 0.1667, 0.1667, 0.4294], ["Si", 0.3333, 0.5, 0.4294], ["Si", 0.5, 0.8333, 0.4294], ["Si", 0.5, 0.3333, 0.4294], ["Si", 0.6667, 0.6667, 0.4294], ["Si", 0.8333, 0.0, 0.4294], ["Si", 0.6667, 0.1667, 0.4294], ["Si", 0.8333, 0.5, 0.4294], ["Si", 0.0, 0.8333, 0.4294], ["Si", 0.0, 0.3333, 0.4294], ["C", 1.0, 0.5, 0.4159], ["C", 0.1667, 0.8333, 0.4159], ["C", 0.0, 0.0, 0.4159], ["C", 0.1667, 0.3333, 0.4159], ["C", 0.3333, 0.6667, 0.4159], ["C", 0.3333, 0.1667, 0.4159], ["C", 0.5, 0.5, 0.4159], ["C", 0.6667, 0.8333, 0.4159], ["C", 0.5, 1.0, 0.4159], ["C", 0.6667, 0.3333, 0.4159], ["C", 0.8333, 0.6667, 0.4159], ["C", 0.8333, 0.1667, 0.4159], ["Si", 1.0, 0.5, 0.375], ["Si", 0.1667, 0.8333, 0.375], ["Si", 0.0, 0.0, 0.375], ["Si", 0.1667, 0.3333, 0.375], ["Si", 0.3333, 0.6667, 0.375], ["Si", 0.3333, 0.1667, 0.375], ["Si", 0.5, 0.5, 0.375], ["Si", 0.6667, 0.8333, 0.375], ["Si", 0.5, 1.0, 0.375], ["Si", 0.6667, 0.3333, 0.375], ["Si", 0.8333, 0.6667, 0.375], ["Si", 0.8333, 0.1667, 0.375], ["C", 0.1667, 0.6667, 0.3613], ["C", 0.3333, 0.0, 0.3613], ["C", 0.1667, 0.1667, 0.3613], ["C", 0.3333, 0.5, 0.3613], ["C", 0.5, 0.8333, 0.3613], ["C", 0.5, 0.3333, 0.3613], ["C", 0.6667, 0.6667, 0.3613], ["C", 0.8333, 0.0, 0.3613], ["C", 0.6667, 0.1667, 0.3613], ["C", 0.8333, 0.5, 0.3613], ["C", 0.0, 0.8333, 0.3613], ["C", 0.0, 0.3333, 0.3613], ["H", 0.1667, 0.6667, 0.3382], ["H", 0.3333, 0.0, 0.3382], ["H", 0.1667, 0.1667, 0.3382], ["H", 0.3333, 0.5, 0.3382], ["H", 0.5, 0.8333, 0.3382], ["H", 0.5, 0.3333, 0.3382], ["H", 0.6667, 0.6667, 0.3382], ["H", 0.8333, 0.0, 0.3382], ["H", 0.6667, 0.1667, 0.3382], ["H", 0.8333, 0.5, 0.3382], ["H", 0.0, 0.8333, 0.3382], ["H", 0.0, 0.3333, 0.3382], ["Si", 0.0022, 0.4991, 0.9985], ["Si", 0.1668, 0.8352, 0.9984], ["Si", 0.0009, 0.001, 0.0019], ["Si", 0.1643, 0.329, 0.0019], ["Si", 0.3347, 0.6744, 0.9992], ["Si", 0.3369, 0.1691, 0.9992], ["Si", 0.4978, 0.501, 0.998], ["Si", 0.6612, 0.8317, 0.0003], ["Si", 0.5031, 0.0047, 0.9995], ["Si", 0.6739, 0.3345, 0.9987], ["Si", 0.8313, 0.6677, 0.9977], ["Si", 0.839, 0.1639, 0.0016], ["C", 0.1659, 0.6681, 0.0125], ["C", 0.3338, 0.0013, 0.0128], ["C", 0.1695, 0.1663, 0.0145], ["C", 0.3314, 0.5015, 0.0121], ["C", 0.4988, 0.8362, 0.0141], ["C", 0.5043, 0.3359, 0.012], ["C", 0.6644, 0.6654, 0.0126], ["C", 0.8323, 0.9963, 0.0145], ["C", 0.6724, 0.1683, 0.0131], ["C", 0.8367, 0.5029, 0.0123], ["C", 0.9994, 0.833, 0.0126], ["C", 0.0008, 0.3337, 0.0143], ["Si", 0.1664, 0.6671, 0.0539], ["Si", 0.3331, 1.0, 0.054], ["Si", 0.1676, 0.1665, 0.055], ["Si", 0.3333, 0.5007, 0.054], ["Si", 0.4994, 0.8338, 0.0545], ["Si", 0.5011, 0.3341, 0.0537], ["Si", 0.6662, 0.6659, 0.0539], ["Si", 0.8327, 0.999, 0.055], ["Si", 0.6677, 0.1671, 0.0543], ["Si", 0.8339, 0.5007, 0.0537], ["Si", 0.9998, 0.8328, 0.0541], ["Si", 0.9999, 0.3339, 0.0549], ["C", 0.1667, 0.5, 0.068], ["C", 0.3333, 0.8333, 0.068], ["C", 0.1667, 1.0, 0.068], ["C", 0.3333, 0.3333, 0.068], ["C", 0.5, 0.6667, 0.068], ["C", 0.5, 0.1667, 0.068], ["C", 0.6667, 0.5, 0.068], ["C", 0.8333, 0.8333, 0.068], ["C", 0.6667, 1.0, 0.068], ["C", 0.8333, 0.3333, 0.068], ["C", 0.0, 0.6667, 0.068], ["C", 0.0, 0.1667, 0.068], ["Si", 0.1667, 0.5, 0.1089], ["Si", 0.3333, 0.8333, 0.1089], ["Si", 0.1667, 1.0, 0.1089], ["Si", 0.3333, 0.3333, 0.1089], ["Si", 0.5, 0.6667, 0.1089], ["Si", 0.5, 0.1667, 0.1089], ["Si", 0.6667, 0.5, 0.1089], ["Si", 0.8333, 0.8333, 0.1089], ["Si", 0.6667, 1.0, 0.1089], ["Si", 0.8333, 0.3333, 0.1089], ["Si", 0.0, 0.6667, 0.1089], ["Si", 0.0, 0.1667, 0.1089], ["C", 0.1667, 0.6667, 0.1226], ["C", 0.3333, 0.0, 0.1226], ["C", 0.1667, 0.1667, 0.1226], ["C", 0.3333, 0.5, 0.1226], ["C", 0.5, 0.8333, 0.1226], ["C", 0.5, 0.3333, 0.1226], ["C", 0.6667, 0.6667, 0.1226], ["C", 0.8333, 0.0, 0.1226], ["C", 0.6667, 0.1667, 0.1226], ["C", 0.8333, 0.5, 0.1226], ["C", 0.0, 0.8333, 0.1226], ["C", 0.0, 0.3333, 0.1226], ["Si", 0.1667, 0.6667, 0.1634], ["Si", 0.3333, 0.0, 0.1634], ["Si", 0.1667, 0.1667, 0.1634], ["Si", 0.3333, 0.5, 0.1634], ["Si", 0.5, 0.8333, 0.1634], ["Si", 0.5, 0.3333, 0.1634], ["Si", 0.6667, 0.6667, 0.1634], ["Si", 0.8333, 0.0, 0.1634], ["Si", 0.6667, 0.1667, 0.1634], ["Si", 0.8333, 0.5, 0.1634], ["Si", 0.0, 0.8333, 0.1634], ["Si", 0.0, 0.3333, 0.1634], ["C", 1.0, 0.5, 0.1769], ["C", 0.1667, 0.8333, 0.1769], ["C", 0.0, 0.0, 0.1769], ["C", 0.1667, 0.3333, 0.1769], ["C", 0.3333, 0.6667, 0.1769], ["C", 0.3333, 0.1667, 0.1769], ["C", 0.5, 0.5, 0.1769], ["C", 0.6667, 0.8333, 0.1769], ["C", 0.5, 1.0, 0.1769], ["C", 0.6667, 0.3333, 0.1769], ["C", 0.8333, 0.6667, 0.1769], ["C", 0.8333, 0.1667, 0.1769], ["Si", 1.0, 0.5, 0.2179], ["Si", 0.1667, 0.8333, 0.2179], ["Si", 0.0, 0.0, 0.2179], ["Si", 0.1667, 0.3333, 0.2179], ["Si", 0.3333, 0.6667, 0.2179], ["Si", 0.3333, 0.1667, 0.2179], ["Si", 0.5, 0.5, 0.2179], ["Si", 0.6667, 0.8333, 0.2179], ["Si", 0.5, 1.0, 0.2179], ["Si", 0.6667, 0.3333, 0.2179], ["Si", 0.8333, 0.6667, 0.2179], ["Si", 0.8333, 0.1667, 0.2179], ["C", 0.1667, 0.6667, 0.2315], ["C", 0.3333, 0.0, 0.2315], ["C", 0.1667, 0.1667, 0.2315], ["C", 0.3333, 0.5, 0.2315], ["C", 0.5, 0.8333, 0.2315], ["C", 0.5, 0.3333, 0.2315], ["C", 0.6667, 0.6667, 0.2315], ["C", 0.8333, 0.0, 0.2315], ["C", 0.6667, 0.1667, 0.2315], ["C", 0.8333, 0.5, 0.2315], ["C", 0.0, 0.8333, 0.2315], ["C", 0.0, 0.3333, 0.2315], ["H", 0.1667, 0.6667, 0.2547], ["H", 0.3333, 0.0, 0.2547], ["H", 0.1667, 0.1667, 0.2547], ["H", 0.3333, 0.5, 0.2547], ["H", 0.5, 0.8333, 0.2547], ["H", 0.5, 0.3333, 0.2547], ["H", 0.6667, 0.6667, 0.2547], ["H", 0.8333, 0.0, 0.2547], ["H", 0.6667, 0.1667, 0.2547], ["H", 0.8333, 0.5, 0.2547], ["H", 0.0, 0.8333, 0.2547], ["H", 0.0, 0.3333, 0.2547], ["La", 0.1417, 0.27, 0.8775], ["O", 0.9495, 0.6243, 0.859], ["O", 0.7241, 0.8085, 0.8758], ["O", 0.962, 0.8414, 0.9107], ["La", 0.4094, 0.974, 0.7267], ["O", 0.014, 0.1582, 0.9244], ["La", 0.4321, 0.8901, 0.9247], ["O", 0.818, 0.0909, 0.7943], ["O", 0.6888, 0.3324, 0.9632], ["La", 0.2321, 0.0136, 0.8099], ["O", 0.1399, 0.2969, 0.9661], ["O", 0.2074, 0.2091, 0.6849], ["O", 0.4915, 0.5127, 0.628], ["O", 0.4523, 0.1396, 0.6855], ["O", 0.9532, 0.0985, 0.8521], ["O", 0.1248, 0.5322, 0.7845], ["La", 0.755, 0.827, 0.7907], ["La", 0.0965, 0.4974, 0.7294], ["O", 0.217, 0.0627, 0.868], ["La", 0.0305, 0.261, 0.663], ["O", 0.48, 0.4967, 0.9625], ["O", 0.1882, 0.9608, 0.7177], ["O", 0.4136, 0.1135, 0.9004], ["O", 0.4293, 0.3937, 0.7391], ["La", 0.9716, 0.7727, 0.7374], ["O", 0.2247, 0.7672, 0.8087], ["O", 0.6403, 0.1374, 0.7448], ["O", 0.0626, 0.4398, 0.8999], ["La", 0.7295, 0.4248, 0.851], ["La", 0.7856, 0.8846, 0.9278], ["La", 0.1971, 0.9869, 0.6648], ["O", 0.1937, 0.3504, 0.6275], ["O", 0.647, 0.8317, 0.9655], ["O", 0.392, 0.099, 0.7719], ["O", 0.2236, 0.456, 0.8447], ["O", 0.6439, 0.8279, 0.6282], ["La", 0.5129, 0.6366, 0.7281], ["La", 0.8031, 0.8354, 0.6633], ["O", 0.4801, 0.9696, 0.6282], ["La", 0.1795, 0.648, 0.8622], ["O", 0.8247, 0.6757, 0.6283], ["La", 0.4461, 0.3513, 0.6648], ["La", 0.5534, 0.3877, 0.7802], ["O", 0.3366, 0.1675, 0.6291], ["O", 0.9412, 0.9558, 0.7486], ["O", 0.7415, 0.4128, 0.903], ["La", 0.8143, 0.0785, 0.7348], ["O", 0.4297, 0.0645, 0.8494], ["La", 0.0621, 0.2895, 0.8006], ["B", 0.3573, 0.0802, 0.8723], ["O", 0.4943, 0.8822, 0.6885], ["La", 0.8911, 0.54, 0.658], ["O", 0.9308, 0.3925, 0.6919], ["La", 0.975, 0.6377, 0.9278], ["La", 0.5854, 0.0566, 0.7919], ["La", 0.5294, 0.3532, 0.9307], ["La", 0.4908, 0.6093, 0.857], ["B", 0.1768, 0.6807, 0.7846], ["O", 0.5103, 0.0194, 0.9648], ["O", 0.3376, 0.175, 0.9636], ["O", 0.6169, 0.5281, 0.8268], ["O", 0.1966, 0.7967, 0.9032], ["O", 0.8742, 0.1579, 0.966], ["O", 0.7086, 0.6287, 0.7595], ["O", 0.0545, 0.2797, 0.7475], ["O", 0.8314, 0.6751, 0.9623], ["O", 0.233, 0.2267, 0.7932], ["La", 0.4128, 0.6965, 0.6561], ["O", 0.9804, 0.8709, 0.8103], ["O", 0.6671, 0.3376, 0.6321], ["La", 0.211, 0.1791, 0.7376], ["O", 0.0061, 0.027, 0.9658], ["O", 0.3871, 0.411, 0.8976], ["O", 0.0247, 0.4929, 0.6282], ["O", 0.6037, 0.8565, 0.7556], ["O", 0.0053, 0.0045, 0.6309], ["La", 0.9515, 0.8479, 0.8599], ["O", 0.8302, 0.0516, 0.6852], ["O", 0.1546, 0.8135, 0.6295], ["O", 0.0073, 0.4886, 0.9629], ["O", 0.69, 0.0391, 0.9061], ["O", 0.5759, 0.8247, 0.8261], ["O", 0.8345, 0.1706, 0.6288], ["O", 0.1617, 0.8375, 0.9627], ["O", 0.1753, 0.7388, 0.7568], ["B", 0.0136, 0.164, 0.9553], ["O", 0.6781, 0.294, 0.809], ["La", 0.8319, 0.2756, 0.9265], ["La", 0.7104, 0.0063, 0.8571], ["La", 0.2775, 0.5055, 0.9328], ["O", 0.3387, 0.69, 0.9636], ["O", 0.3911, 0.6905, 0.8941], ["O", 0.2865, 0.5627, 0.7007], ["La", 0.6367, 0.1077, 0.6628], ["La", 0.1842, 0.012, 0.9286], ["O", 0.941, 0.7407, 0.6882], ["O", 0.5819, 0.6378, 0.6822]]}, "structure_after_r2scan": {"lattice_angstrom": [[9.228, 5.328, 0.0], [-9.228, 5.328, 0.0], [0.0, 0.0, 46.227]], "sites_fractional": [["Si", 0.0042, 0.4952, 0.5934], ["Si", 0.1625, 0.8305, 0.5944], ["Si", 0.0006, 0.0013, 0.5948], ["Si", 0.1687, 0.3336, 0.5933], ["Si", 0.3316, 0.6657, 0.5829], ["Si", 0.3327, 0.1675, 0.594], ["Si", 0.5005, 0.5032, 0.5937], ["Si", 0.6627, 0.8316, 0.5927], ["Si", 0.4923, 0.9953, 0.5931], ["Si", 0.6656, 0.3341, 0.5959], ["Si", 0.8306, 0.6706, 0.593], ["Si", 0.8313, 0.1657, 0.5938], ["C", 0.1644, 0.666, 0.5789], ["C", 0.3289, 0.9984, 0.5799], ["C", 0.1665, 0.1667, 0.5799], ["C", 0.3331, 0.4994, 0.5784], ["C", 0.4987, 0.8337, 0.578], ["C", 0.5005, 0.3351, 0.5806], ["C", 0.6643, 0.6671, 0.5788], ["C", 0.8318, 0.9989, 0.5803], ["C", 0.6629, 0.1655, 0.5808], ["C", 0.8351, 0.5007, 0.5814], ["C", 0.9995, 0.8346, 0.5798], ["C", 0.9999, 0.33, 0.5793], ["Si", 0.1653, 0.6667, 0.5374], ["Si", 0.3321, 0.0003, 0.539], ["Si", 0.1659, 0.1659, 0.539], ["Si", 0.3333, 0.4989, 0.5372], ["Si", 0.5007, 0.8341, 0.537], ["Si", 0.5008, 0.3337, 0.5393], ["Si", 0.6667, 0.6667, 0.5384], ["Si", 0.8338, 0.9997, 0.5391], ["Si", 0.6657, 0.167, 0.5393], ["Si", 0.8331, 0.4993, 0.5395], ["Si", 0.0003, 0.8345, 0.539], ["Si", 0.9993, 0.3318, 0.5387], ["C", 0.1667, 0.5, 0.5249], ["C", 0.3333, 0.8333, 0.5249], ["C", 0.1667, 1.0, 0.5249], ["C", 0.3333, 0.3333, 0.5249], ["C", 0.5, 0.6667, 0.5249], ["C", 0.5, 0.1667, 0.5249], ["C", 0.6667, 0.5, 0.5249], ["C", 0.8333, 0.8333, 0.5249], ["C", 0.6667, 1.0, 0.5249], ["C", 0.8333, 0.3333, 0.5249], ["C", 0.0, 0.6667, 0.5249], ["C", 0.0, 0.1667, 0.5249], ["Si", 0.1667, 0.5, 0.4839], ["Si", 0.3333, 0.8333, 0.4839], ["Si", 0.1667, 1.0, 0.4839], ["Si", 0.3333, 0.3333, 0.4839], ["Si", 0.5, 0.6667, 0.4839], ["Si", 0.5, 0.1667, 0.4839], ["Si", 0.6667, 0.5, 0.4839], ["Si", 0.8333, 0.8333, 0.4839], ["Si", 0.6667, 1.0, 0.4839], ["Si", 0.8333, 0.3333, 0.4839], ["Si", 0.0, 0.6667, 0.4839], ["Si", 0.0, 0.1667, 0.4839], ["C", 0.1667, 0.6667, 0.4702], ["C", 0.3333, 0.0, 0.4702], ["C", 0.1667, 0.1667, 0.4702], ["C", 0.3333, 0.5, 0.4702], ["C", 0.5, 0.8333, 0.4702], ["C", 0.5, 0.3333, 0.4702], ["C", 0.6667, 0.6667, 0.4702], ["C", 0.8333, 0.0, 0.4702], ["C", 0.6667, 0.1667, 0.4702], ["C", 0.8333, 0.5, 0.4702], ["C", 0.0, 0.8333, 0.4702], ["C", 0.0, 0.3333, 0.4702], ["Si", 0.1667, 0.6667, 0.4294], ["Si", 0.3333, 0.0, 0.4294], ["Si", 0.1667, 0.1667, 0.4294], ["Si", 0.3333, 0.5, 0.4294], ["Si", 0.5, 0.8333, 0.4294], ["Si", 0.5, 0.3333, 0.4294], ["Si", 0.6667, 0.6667, 0.4294], ["Si", 0.8333, 0.0, 0.4294], ["Si", 0.6667, 0.1667, 0.4294], ["Si", 0.8333, 0.5, 0.4294], ["Si", 0.0, 0.8333, 0.4294], ["Si", 0.0, 0.3333, 0.4294], ["C", 1.0, 0.5, 0.4159], ["C", 0.1667, 0.8333, 0.4159], ["C", 0.0, 0.0, 0.4159], ["C", 0.1667, 0.3333, 0.4159], ["C", 0.3333, 0.6667, 0.4159], ["C", 0.3333, 0.1667, 0.4159], ["C", 0.5, 0.5, 0.4159], ["C", 0.6667, 0.8333, 0.4159], ["C", 0.5, 1.0, 0.4159], ["C", 0.6667, 0.3333, 0.4159], ["C", 0.8333, 0.6667, 0.4159], ["C", 0.8333, 0.1667, 0.4159], ["Si", 1.0, 0.5, 0.375], ["Si", 0.1667, 0.8333, 0.375], ["Si", 0.0, 0.0, 0.375], ["Si", 0.1667, 0.3333, 0.375], ["Si", 0.3333, 0.6667, 0.375], ["Si", 0.3333, 0.1667, 0.375], ["Si", 0.5, 0.5, 0.375], ["Si", 0.6667, 0.8333, 0.375], ["Si", 0.5, 1.0, 0.375], ["Si", 0.6667, 0.3333, 0.375], ["Si", 0.8333, 0.6667, 0.375], ["Si", 0.8333, 0.1667, 0.375], ["C", 0.1667, 0.6667, 0.3613], ["C", 0.3333, 0.0, 0.3613], ["C", 0.1667, 0.1667, 0.3613], ["C", 0.3333, 0.5, 0.3613], ["C", 0.5, 0.8333, 0.3613], ["C", 0.5, 0.3333, 0.3613], ["C", 0.6667, 0.6667, 0.3613], ["C", 0.8333, 0.0, 0.3613], ["C", 0.6667, 0.1667, 0.3613], ["C", 0.8333, 0.5, 0.3613], ["C", 0.0, 0.8333, 0.3613], ["C", 0.0, 0.3333, 0.3613], ["H", 0.1667, 0.6667, 0.3382], ["H", 0.3333, 0.0, 0.3382], ["H", 0.1667, 0.1667, 0.3382], ["H", 0.3333, 0.5, 0.3382], ["H", 0.5, 0.8333, 0.3382], ["H", 0.5, 0.3333, 0.3382], ["H", 0.6667, 0.6667, 0.3382], ["H", 0.8333, 0.0, 0.3382], ["H", 0.6667, 0.1667, 0.3382], ["H", 0.8333, 0.5, 0.3382], ["H", 0.0, 0.8333, 0.3382], ["H", 0.0, 0.3333, 0.3382], ["Si", 0.0016, 0.4973, 0.9993], ["Si", 0.1665, 0.8345, 0.9987], ["Si", 0.0006, 0.9996, 0.002], ["Si", 0.1632, 0.3272, 0.0018], ["Si", 0.3339, 0.6729, 0.9992], ["Si", 0.3353, 0.1664, 0.9987], ["Si", 0.4985, 0.4991, 0.998], ["Si", 0.6606, 0.8304, 0.0002], ["Si", 0.5024, 0.0032, 0.9999], ["Si", 0.6742, 0.3331, 0.9986], ["Si", 0.8307, 0.6671, 0.9983], ["Si", 0.8382, 0.1623, 0.0015], ["C", 0.1657, 0.6673, 0.0128], ["C", 0.3332, 0.0001, 0.013], ["C", 0.1691, 0.1652, 0.0144], ["C", 0.3312, 0.4999, 0.0118], ["C", 0.4986, 0.8348, 0.0141], ["C", 0.5034, 0.3334, 0.0118], ["C", 0.6638, 0.6644, 0.0128], ["C", 0.8318, 0.995, 0.0144], ["C", 0.672, 0.167, 0.0132], ["C", 0.836, 0.5018, 0.0125], ["C", 0.9993, 0.8323, 0.0128], ["C", 0.0002, 0.3318, 0.0144], ["Si", 0.1665, 0.6671, 0.0539], ["Si", 0.3329, 0.9998, 0.0539], ["Si", 0.1676, 0.1662, 0.0548], ["Si", 0.333, 0.5002, 0.0538], ["Si", 0.4993, 0.8335, 0.0544], ["Si", 0.501, 0.3335, 0.0535], ["Si", 0.666, 0.6657, 0.0539], ["Si", 0.8325, 0.9987, 0.0549], ["Si", 0.6679, 0.1669, 0.0542], ["Si", 0.8337, 0.5005, 0.0537], ["Si", 0.9997, 0.8328, 0.0541], ["Si", 0.9997, 0.3334, 0.0549], ["C", 0.1667, 0.5, 0.068], ["C", 0.3333, 0.8333, 0.068], ["C", 0.1667, 1.0, 0.068], ["C", 0.3333, 0.3333, 0.068], ["C", 0.5, 0.6667, 0.068], ["C", 0.5, 0.1667, 0.068], ["C", 0.6667, 0.5, 0.068], ["C", 0.8333, 0.8333, 0.068], ["C", 0.6667, 1.0, 0.068], ["C", 0.8333, 0.3333, 0.068], ["C", 0.0, 0.6667, 0.068], ["C", 0.0, 0.1667, 0.068], ["Si", 0.1667, 0.5, 0.1089], ["Si", 0.3333, 0.8333, 0.1089], ["Si", 0.1667, 1.0, 0.1089], ["Si", 0.3333, 0.3333, 0.1089], ["Si", 0.5, 0.6667, 0.1089], ["Si", 0.5, 0.1667, 0.1089], ["Si", 0.6667, 0.5, 0.1089], ["Si", 0.8333, 0.8333, 0.1089], ["Si", 0.6667, 1.0, 0.1089], ["Si", 0.8333, 0.3333, 0.1089], ["Si", 0.0, 0.6667, 0.1089], ["Si", 0.0, 0.1667, 0.1089], ["C", 0.1667, 0.6667, 0.1226], ["C", 0.3333, 0.0, 0.1226], ["C", 0.1667, 0.1667, 0.1226], ["C", 0.3333, 0.5, 0.1226], ["C", 0.5, 0.8333, 0.1226], ["C", 0.5, 0.3333, 0.1226], ["C", 0.6667, 0.6667, 0.1226], ["C", 0.8333, 0.0, 0.1226], ["C", 0.6667, 0.1667, 0.1226], ["C", 0.8333, 0.5, 0.1226], ["C", 0.0, 0.8333, 0.1226], ["C", 0.0, 0.3333, 0.1226], ["Si", 0.1667, 0.6667, 0.1634], ["Si", 0.3333, 0.0, 0.1634], ["Si", 0.1667, 0.1667, 0.1634], ["Si", 0.3333, 0.5, 0.1634], ["Si", 0.5, 0.8333, 0.1634], ["Si", 0.5, 0.3333, 0.1634], ["Si", 0.6667, 0.6667, 0.1634], ["Si", 0.8333, 0.0, 0.1634], ["Si", 0.6667, 0.1667, 0.1634], ["Si", 0.8333, 0.5, 0.1634], ["Si", 0.0, 0.8333, 0.1634], ["Si", 0.0, 0.3333, 0.1634], ["C", 1.0, 0.5, 0.1769], ["C", 0.1667, 0.8333, 0.1769], ["C", 0.0, 0.0, 0.1769], ["C", 0.1667, 0.3333, 0.1769], ["C", 0.3333, 0.6667, 0.1769], ["C", 0.3333, 0.1667, 0.1769], ["C", 0.5, 0.5, 0.1769], ["C", 0.6667, 0.8333, 0.1769], ["C", 0.5, 1.0, 0.1769], ["C", 0.6667, 0.3333, 0.1769], ["C", 0.8333, 0.6667, 0.1769], ["C", 0.8333, 0.1667, 0.1769], ["Si", 1.0, 0.5, 0.2179], ["Si", 0.1667, 0.8333, 0.2179], ["Si", 0.0, 0.0, 0.2179], ["Si", 0.1667, 0.3333, 0.2179], ["Si", 0.3333, 0.6667, 0.2179], ["Si", 0.3333, 0.1667, 0.2179], ["Si", 0.5, 0.5, 0.2179], ["Si", 0.6667, 0.8333, 0.2179], ["Si", 0.5, 1.0, 0.2179], ["Si", 0.6667, 0.3333, 0.2179], ["Si", 0.8333, 0.6667, 0.2179], ["Si", 0.8333, 0.1667, 0.2179], ["C", 0.1667, 0.6667, 0.2315], ["C", 0.3333, 0.0, 0.2315], ["C", 0.1667, 0.1667, 0.2315], ["C", 0.3333, 0.5, 0.2315], ["C", 0.5, 0.8333, 0.2315], ["C", 0.5, 0.3333, 0.2315], ["C", 0.6667, 0.6667, 0.2315], ["C", 0.8333, 0.0, 0.2315], ["C", 0.6667, 0.1667, 0.2315], ["C", 0.8333, 0.5, 0.2315], ["C", 0.0, 0.8333, 0.2315], ["C", 0.0, 0.3333, 0.2315], ["H", 0.1667, 0.6667, 0.2547], ["H", 0.3333, 0.0, 0.2547], ["H", 0.1667, 0.1667, 0.2547], ["H", 0.3333, 0.5, 0.2547], ["H", 0.5, 0.8333, 0.2547], ["H", 0.5, 0.3333, 0.2547], ["H", 0.6667, 0.6667, 0.2547], ["H", 0.8333, 0.0, 0.2547], ["H", 0.6667, 0.1667, 0.2547], ["H", 0.8333, 0.5, 0.2547], ["H", 0.0, 0.8333, 0.2547], ["H", 0.0, 0.3333, 0.2547], ["La", 0.1335, 0.2605, 0.8757], ["O", 0.945, 0.5671, 0.8531], ["O", 0.7218, 0.8118, 0.8757], ["O", 0.9542, 0.828, 0.9085], ["La", 0.3966, 0.9749, 0.726], ["O", 0.0134, 0.1506, 0.9239], ["La", 0.4309, 0.8854, 0.9263], ["O", 0.7929, 0.0697, 0.7915], ["O", 0.6918, 0.3319, 0.9633], ["La", 0.2222, 0.0273, 0.8121], ["O", 0.1376, 0.2941, 0.9659], ["O", 0.1879, 0.204, 0.6846], ["O", 0.489, 0.5134, 0.6284], ["O", 0.4453, 0.1474, 0.6852], ["O", 0.92, 0.1909, 0.8506], ["O", 0.1211, 0.5483, 0.7845], ["La", 0.7587, 0.8275, 0.7907], ["La", 0.1014, 0.5025, 0.7286], ["O", 0.2333, 0.0778, 0.8666], ["La", 0.0249, 0.2717, 0.6637], ["O", 0.4845, 0.4927, 0.9624], ["O", 0.179, 0.9658, 0.7173], ["O", 0.4134, 0.1069, 0.9013], ["O", 0.4271, 0.3826, 0.7354], ["La", 0.9635, 0.7715, 0.7345], ["O", 0.2506, 0.8011, 0.8023], ["O", 0.6291, 0.1606, 0.7424], ["O", 0.0795, 0.4406, 0.9014], ["La", 0.7125, 0.373, 0.8488], ["La", 0.7873, 0.8834, 0.9281], ["La", 0.1888, 0.9871, 0.6643], ["O", 0.1913, 0.3511, 0.628], ["O", 0.6462, 0.8298, 0.9653], ["O", 0.371, 0.1073, 0.7697], ["O", 0.232, 0.4521, 0.8446], ["O", 0.6379, 0.826, 0.6276], ["La", 0.5115, 0.6303, 0.7293], ["La", 0.8011, 0.848, 0.6624], ["O", 0.4749, 0.965, 0.6277], ["La", 0.1784, 0.6298, 0.8648], ["O", 0.8202, 0.6805, 0.6279], ["La", 0.4231, 0.3509, 0.6662], ["La", 0.5919, 0.3408, 0.7632], ["O", 0.3341, 0.168, 0.6293], ["O", 0.9225, 0.9478, 0.748], ["O", 0.7447, 0.4089, 0.9029], ["La", 0.7984, 0.0811, 0.7359], ["O", 0.4514, 0.0799, 0.8504], ["La", 0.0296, 0.2922, 0.8023], ["B", 0.368, 0.0875, 0.8726], ["O", 0.4696, 0.8804, 0.6872], ["La", 0.8907, 0.5489, 0.6563], ["O", 0.9299, 0.4121, 0.6928], ["La", 0.9767, 0.6347, 0.9311], ["La", 0.5447, 0.0009, 0.7933], ["La", 0.5311, 0.3442, 0.931], ["La", 0.4893, 0.5976, 0.8581], ["B", 0.1827, 0.6966, 0.7815], ["O", 0.5092, 0.0184, 0.9652], ["O", 0.3327, 0.1683, 0.963], ["O", 0.6647, 0.5522, 0.8373], ["O", 0.1912, 0.7878, 0.903], ["O", 0.8738, 0.1544, 0.9657], ["O", 0.7135, 0.6271, 0.7557], ["O", 0.0358, 0.2803, 0.7472], ["O", 0.8309, 0.6751, 0.9629], ["O", 0.173, 0.1983, 0.7948], ["La", 0.4086, 0.6969, 0.6567], ["O", 0.9693, 0.8777, 0.8164], ["O", 0.6696, 0.3381, 0.6319], ["La", 0.1969, 0.1778, 0.74], ["O", 0.0059, 0.0234, 0.9657], ["O", 0.3815, 0.4023, 0.8976], ["O", 0.0283, 0.4948, 0.6283], ["O", 0.5732, 0.8555, 0.755], ["O", 0.0035, 0.0039, 0.6305], ["La", 0.8973, 0.7551, 0.8592], ["O", 0.8164, 0.0613, 0.6857], ["O", 0.1512, 0.8096, 0.6294], ["O", 0.0064, 0.4853, 0.9639], ["O", 0.6869, 0.0358, 0.9077], ["O", 0.5686, 0.8183, 0.824], ["O", 0.832, 0.1705, 0.629], ["O", 0.16, 0.8373, 0.9628], ["O", 0.175, 0.741, 0.7524], ["B", 0.0134, 0.16, 0.9551], ["O", 0.6567, 0.2608, 0.8043], ["La", 0.8397, 0.2752, 0.926], ["La", 0.693, 0.9988, 0.8589], ["La", 0.2879, 0.5005, 0.9335], ["O", 0.336, 0.6871, 0.9637], ["O", 0.4024, 0.6911, 0.8947], ["O", 0.2823, 0.5454, 0.6973], ["La", 0.6259, 0.1123, 0.6621], ["La", 0.1781, 0.0064, 0.9271], ["O", 0.943, 0.7543, 0.6852], ["O", 0.583, 0.6553, 0.6833]]}, "definitions": "The barrier for holes is the channel's valence edge less the insulator's, and that for electrons is the insulator's conduction edge less the channel's. By our own rule, the glass's valence edge passes over one filled level for every 20 anions, which in oxides usually puts it 0.2 to 0.7 eV under the highest, and with nitrogen can put it further. Its conduction edge passes over up to as many empty levels that are spread over fewer than ten atoms.", "run_times": ["r²SCAN and HSE06 on the channel's crystal (8 atoms): 8 s on 16 vCPUs (Intel Xeon).", "melt, quench and vibrations of the glass with PET-MAD, 6 runs (95 atoms): 831 to 1,087 s each on 4 vCPUs (Intel Xeon).", "r²SCAN relaxation of the glass in the DFT code, 6 runs (95 atoms): 222 to 723 s each on 16 vCPUs (AMD EPYC, Intel Xeon).", "levels of the glass in the DFT code, once with HSE06 and twice with dielectric-dependent PBE0, 6 runs (95 atoms): 248 to 465 s each on 16 vCPUs (AMD EPYC, Intel Xeon).", "melt and quench of the insulator on the channel with PET-MAD, 10 runs (265 atoms): 661 to 1,775 s each on 16 vCPUs (AMD EPYC, Intel Xeon).", "r²SCAN relaxation of the stack in the DFT code, 10 runs (361 atoms): 255 to 713 s each on 16 vCPUs (AMD EPYC, Intel Xeon)."]}